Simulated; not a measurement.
{"formula": "K2PtS15", "space_group": "Cc", "property": "Bader charges", "method": {"name": "r²SCAN+rVV10, with Bader's analysis of the density", "program": "our DFT code", "known_error": "In our tests on over 100 crystals, our DFT code's and VASP's mean charges of an element differed by 0.01 e in the median, and by about 0.3 e at most, in perchlorates, where our DFT code's match a calculation with all the electrons."}, "notes": ["Sites are numbered by element in the order of the structure's list, and are given only where an element's atoms differ by 0.05 e or more.", "A Bader charge is not an oxidation state: in a salt it's usually smaller, and in an alloy it also counts how the atoms share the space.", "Our own script averages the atoms' charges, and gives any maximum of the density on a bond between two like atoms of a non-metal or metalloid to those atoms.", "The values leave out spin–orbit coupling.", "The remaining notes are on the crystal's structure and ground state.", "The gap in r²SCAN+rVV10 is typically 20 to 30% too narrow, by our tests."], "values": {"mean_charges_e": {"K": 0.85, "Pt": 0.49, "S": -0.15}, "charges_of_unlike_sites_e": {"S1": -0.11, "S2": -0.29, "S3": -0.26, "S4": -0.23, "S5": -0.08, "S6": -0.07, "S7": -0.3, "S8": -0.25, "S9": 0.0, "S10": -0.03, "S11": -0.25, "S12": -0.08, "S13": -0.15, "S14": -0.06, "S15": -0.04}, "mean_basin_volumes_Å3": {"K": 22.8, "Pt": 16.2, "S": 25.4}}, "structure": {"cell": {"a": 14.998, "b": 9.765, "c": 12.235, "beta": 92.16}, "sites": [["K", "4a", 0, 0.0643, 0], ["K", "4a", 0.0979, 0.3386, 0.2425], ["Pt", "4a", 0.2224, 0.2869, 0.6036], ["S", "4a", 0.0706, 0.2897, 0.8238], ["S", "4a", 0.0912, 0.3996, 0.526], ["S", "4a", 0.1493, 0.0782, 0.6535], ["S", "4a", 0.1877, 0.376, 0.7815], ["S", "4a", 0.232, 0.0851, 0.1388], ["S", "4a", 0.2387, 0.124, 0.9714], ["S", "4a", 0.2444, 0.2074, 0.4208], ["S", "4a", 0.292, 0.4983, 0.5507], ["S", "4a", 0.3198, 0.035, 0.425], ["S", "4a", 0.3283, 0.4057, 0.1921], ["S", "4a", 0.3658, 0.1993, 0.6648], ["S", "4a", 0.3998, 0.3042, 0.8035], ["S", "4a", 0.4445, 0.4953, 0.7505], ["S", "4a", 0.4674, 0.1136, 0.2365], ["S", "4a", 0.4796, 0.1928, 0.0798]], "relaxed_in": "r²SCAN+rVV10", "starting_structure": "a calculated one from the Materials Project"}, "ground_state": {"method": "r²SCAN+rVV10", "program": "our DFT code", "energy_above_hull_meV_per_atom": 15, "magnetic_order": "none"}, "run_times": {"this_property": ["Our DFT code, r²SCAN+rVV10 single point with Bader charges (36 atoms, 48 k-points): 51 s on 16 vCPUs (AMD EPYC)."]}}